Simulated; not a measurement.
{"formula": "Sc3HfPd4", "space_group": "R-3m", "property": "Bader charges", "method": {"name": "r²SCAN, with Bader's analysis of the density", "program": "our DFT code", "known_error": "In our tests on over 100 crystals, our DFT code's and VASP's mean charges of an element differed by 0.01 e in the median, and by about 0.3 e at most, in perchlorates, where our DFT code's match a calculation with all the electrons."}, "notes": ["Sites are numbered by element in the order of the structure's list, and are given only where an element's atoms differ by 0.05 e or more.", "A Bader charge is not an oxidation state: in a salt it's usually smaller, and in an alloy it also counts how the atoms share the space.", "Our own script averages the atoms' charges, and gives any maximum of the density on a bond between two like atoms of a non-metal or metalloid to those atoms.", "Electrons between the atoms, as in an electride, count as an atom's unless the density has a maximum there.", "The values leave out spin–orbit coupling."], "structure": {"cell": {"a": 4.663, "c": 23.012}, "sites": [["Sc", "3a", 0, 0, 0], ["Sc", "6c", 0, 0, 0.2524], ["Hf", "3b", 0, 0, 0.5], ["Pd", "6c", 0, 0, 0.1297], ["Pd", "6c", 0, 0, 0.3804]], "relaxed_in": "r²SCAN", "starting_structure": "a calculated one from the Alexandria database"}, "values": {"mean_charges_e": {"Sc": 1.6, "Hf": 1.67, "Pd": -1.62}, "charges_of_unlike_sites_e": {"Pd1": -1.53, "Pd2": -1.7}, "mean_basin_volumes_Å3": {"Sc": 11.0, "Hf": 13.9, "Pd": 24.4}}, "ground_state": {"method": "r²SCAN", "program": "our DFT code", "energy_above_hull_meV_per_atom": 17, "magnetic_order": "none"}, "run_times": {"this_property": ["Our DFT code, r²SCAN single point with Bader charges (8 atoms, 784 k-points): 26 s on 4 vCPUs (AMD EPYC)."]}}